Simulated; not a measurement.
{"formula": "BaYMn4P4", "space_group": "P4/mmm", "property": "magnetic moments under pressure", "method": {"name": "r²SCAN, from cells of slightly less and more volume with the shape and atoms relaxed, at 0 K", "program": "dft", "known_error": "In our tests of r²SCAN on three strongly magnetic metals, the net moment's fall with pressure was within 12% of the measured one in two of them, but three times too small in YFe₂, and in 29 crystals whose d ln m/d ln V was 1 or more, another meta-GGA found no magnetic order in half, and typically differed by a factor of two in the rest."}, "notes": ["r²SCAN can give V, Cr or Mn moments that are too large, or that the real metal lacks, and may then make it far too soft. In one test, on ten metals in which a third or more of the atoms were of those elements and had at least 1 μB, three bulk moduli were 24 to 43% below the measured ones, and the rest within 18%.", "The remaining notes are on the crystal's structure and ground state.", "r²SCAN can give a metal moments that are too large, or that the real one lacks, and can choose the wrong order.", "r²SCAN's large moments on Mn made several metals' volumes over 5% too large in our tests."], "structure": {"cell": {"a": 3.927, "c": 11.929}, "sites": [["Ba", "1a", 0, 0, 0], ["Y", "1d", 0.5, 0.5, 0.5], ["Mn", "4i", 0, 0.5, 0.276], ["P", "2g", 0, 0, 0.3893], ["P", "2h", 0.5, 0.5, 0.1613]], "relaxed_in": "r²SCAN", "starting_structure": "a calculated one, made by putting other elements into a structure from the Materials Project or the Crystallography Open Database and relaxing it with the learned potential PET-OMat"}, "values": {"log_moment_slope_with_log_volume": 0.82, "hydrostatic_bulk_modulus_GPa": 58.3}, "ground_state": {"method": "r²SCAN", "program": "dft", "energy_above_hull_meV_per_atom": 97, "magnetic_order": "antiferromagnetic"}, "notes_on_the_results": {"notes": ["With 2% less and more volume (steps of 0.02 in ln V), and the shape and atoms relaxed, in the same magnetic order, the pressure changes by +1.27 and −1.06 GPa, which is a bulk modulus of 58.3 GPa. Each 1% of volume changes a by 0.21% and c by 0.58%.", "The integral of the spin density's size, which is 1.54 μB per atom, changes by −1.61% when squeezed and by +1.66% when stretched, so d ln m/d ln V is 0.82."]}, "run_times": {"this_property": ["r²SCAN relaxation in a fixed cell, 7 runs (20 atoms, 324 k-points, spin-polarised): from 34 s (1 step) to 94 s (4 steps) on 16 vCPUs (Intel Xeon), summing to 8.6 min."]}}